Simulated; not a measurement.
{"formula": "C9H10ClNO3S", "space_group": "P-1", "property": "orbital make-up of the electronic states", "method": {"name": "r²SCAN+rVV10, with Löwdin's projections of the states", "program": "our DFT code", "known_error": "In our tests on 61 crystals, our DFT code and VASP agreed within 0.05 eV on a centre and 1 point on a share nine times in ten, but another choice of orbitals often changes a share by 10 to 60% of itself, and typically moves a centre by 0.1 eV, or by 0.3 for an early metal's d and 0.7 for a metal's p."}, "notes": ["Our DFT code projects the states on free atoms' orbitals, made orthogonal by Löwdin's method, and our own script averages over energy, so counts and shares are approximate.", "A shell's centre is the mean energy of the middle 80% of its filled states, over all its element's atoms, and its marks are the means around their 10% and 90% points. Its count includes its share of the bonds, so a formally empty shell has one too.", "Energies are from the valence-band top, and states are counted down to −12 eV. A shell may have gaps between its marks, so its centre is a mean and needn't be a level. Weight in a distant band can pull a mark far out, and the centre too.", "The shares of the highest filled and the lowest empty state are means over any states that are degenerate with them. Those within 0.3 eV can differ, since a flatter band nearby can outweigh that state.", "The rest of the states lies in shells that aren't named, such as most elements' outer s, or in no orbital, as between the atoms.", "The remaining notes are on the crystal's structure and ground state.", "In a crystal of molecules, the gap in r²SCAN+rVV10 was typically 35 to 45% narrower than by G₀W₀ in our tests."], "caution": "Some of these results are doubtful; see the notes after them.", "values": {"filled_shells": {"C 2p": {"electrons_per_atom": 2.8, "centre_eV": -4.39, "lower_mark_eV": -8.6, "upper_mark_eV": -0.7}, "H 1s": {"electrons_per_atom": 0.7, "centre_eV": -5.26, "lower_mark_eV": -9.8, "upper_mark_eV": -2.4}, "O 2p": {"electrons_per_atom": 4.7, "centre_eV": -3.37, "lower_mark_eV": -6.8, "upper_mark_eV": -1.1}, "N 2p": {"electrons_per_atom": 3.9, "centre_eV": -5.58, "lower_mark_eV": -10.3, "upper_mark_eV": -1.3}, "S 3p": {"electrons_per_atom": 1.5, "centre_eV": -7.34, "lower_mark_eV": -10.4, "upper_mark_eV": -4.2}, "Cl 3p": {"electrons_per_atom": 5.1, "centre_eV": -2.57, "lower_mark_eV": -5.7, "upper_mark_eV": -1.2}}, "shares_within_0.3_eV_of_the_valence_band_top_percent": {"C 2p": 89, "H 1s": 4, "O 2p": 3, "Cl 3p": 2, "N 2p": 1, "the rest": 1}, "shares_within_0.3_eV_of_the_conduction_band_bottom_percent": {"C 2p": 74, "S 3p": 7, "O 2p": 6, "H 1s": 3, "N 2p": 1, "the rest": 9}, "shares_of_the_highest_filled_state_percent": {"C 2p": 90, "H 1s": 5, "O 2p": 2, "Cl 3p": 2, "N 2p": 1, "the rest": 1}, "shares_of_the_lowest_empty_state_percent": {"C 2p": 72, "S 3p": 7, "O 2p": 7, "H 1s": 3, "N 2p": 1, "the rest": 10}}, "structure": {"cell": {"a": 7.267, "b": 7.343, "c": 10.415, "alpha": 92.82, "beta": 109.84, "gamma": 103.5}, "sites": [["C", "2i", -0.0069, 0.229, 0.4577], ["C", "2i", 0.0125, 0.3607, 0.6791], ["C", "2i", 0.1084, 0.3245, 0.5888], ["C", "2i", 0.1993, 0.6967, 0.3581], ["C", "2i", 0.2171, 0.8276, 0.5829], ["C", "2i", 0.2741, 0.1831, 0.9431], ["C", "2i", 0.3102, 0.7897, 0.4921], ["C", "2i", 0.3115, 0.6646, 0.2658], ["C", "2i", 0.2988, 0.0547, 0.0529], ["H", "2i", 0.0663, 0.1989, 0.3873], ["H", "2i", 0.1295, 0.3448, 0.0272], ["H", "2i", 0.2342, 0.6824, 0.1594], ["H", "2i", 0.2182, 0.9105, 0.0025], ["H", "2i", 0.272, 0.3723, 0.6231], ["H", "2i", 0.3076, 0.9028, 0.6853], ["H", "2i", 0.3314, 0.5214, 0.2639], ["H", "2i", 0.4615, 0.764, 0.3027], ["H", "2i", 0.4743, 0.8344, 0.525], ["H", "2i", 0.4596, 0.0635, 0.1005], ["O", "2i", 0.0746, 0.6104, 0.8904], ["O", "2i", 0.3345, 0.1536, 0.8505], ["O", "2i", 0.3705, 0.5639, 0.8398], ["N", "2i", 0.1838, 0.3249, 0.9508], ["S", "2i", 0.1719, 0.4863, 0.842], ["Cl", "2i", 0.2092, 0.1037, 0.1873]], "relaxed_in": "r²SCAN+rVV10", "starting_structure": "a measured one from the Crystallography Open Database"}, "ground_state": {"method": "r²SCAN+rVV10", "program": "our DFT code", "energy_above_hull_meV_per_atom": 267, "magnetic_order": "none"}, "notes_on_the_results": {"notes": ["What a shell has below the lowest energy that is counted, as in the 2s bands of N, O and F, is left out, so its count can be short. That limit may run through a band here, so the marks and centres of N 2p and S 3p may depend on it.", "The remaining notes are on the crystal's structure and ground state.", "Its volume ends 6% smaller than in the measured structure from which it began. The calculation leaves out thermal and zero-point expansion."]}, "run_times": {"this_property": ["Our DFT code, r²SCAN+rVV10 single point with density of states (50 atoms, 48 k-points, 432-point k-mesh for the density of states): 1.8 min on 16 vCPUs (AMD EPYC)."]}}